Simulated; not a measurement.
{"material": "amorphous SiO₂/largely crystalline HfO₂ with an oxide layer of P, at 10.9×10¹⁴ cations/cm²", "family": "thinner and thicker dipole layers between amorphous silica and largely crystalline hafnia", "design": {"dopant": "P", "codopant": null, "share": 50, "cations": 12}, "added_cations_1e14_per_cm2": {"P": 10.88}, "method": "Learned potentials made this structure. NEP89 quenched the two films, and PET-MAD relaxed them, and then, with every mass set to 25 u, melted the middle of the stack at 5000 K, held it at 3200 K for 4.5 ps, cooled it to 1400 K in 9 ps and then to 100 K, and relaxed it. r²SCAN at 500 eV (PAW, Γ point, dipole correction) then relaxed it for up to 12 steps, towards 0.12 eV/Å. Atoms tagged 0 stayed where the potentials put them, and those tagged 2 moved as one body. The undoped stacks' and crystalline oxides' values were calculated beforehand in the DFT code, with the same PAW files. A threshold shift is the vacuum step of a blank, which is the same stack with a layer of HfO₂, less this stack's. In trials with P alone, at eight cations a cell, no chain of bonds joined the silica to the hafnia in 3 of 16 cells. The shift of such a cell is that of two separate faces with the oxide between them, and not of a bonded gate stack. The blank's layer has as many cations as this one. What HSE06 adds to the blank is taken from a blank with eight. No cell was tested for whether bonds still join the silica to the hafnia.", "check_against_measurements": "At this dose the method failed its check. With La, Al and Y, mean shifts from the blank were 0.37 V off, where predicting no shift gives 0.29, though the three came out in the measured order. From the stack with no layer, which wasn't the check's zero, they were 0.20 V off. The measured values were interpolated or scaled from other doses, and the other elements and quantities are unchecked at this one. No measured shift was compared for P.", "limits": "There is no silicon channel, gate metal or fixed charge, and the layer was put at the interface by hand. The potentials have no explicit long-range electrostatics. PET-MAD's energies favour large dipoles more than r²SCAN's do, so it probably exaggerates differences between layers. The slab's free faces can set its gap. The melt's height is fixed by an assumed volume for each oxide, which the added thickness mostly repeats.", "note": "This is one small glass. Its step scatters from glass to glass by 0.6 to 1.2 V, depending on the layer, so only the mean of many is a prediction. A state's shares are as the DFT code divides it among the atoms, and another division would give other shares.", "zero_of_the_shifts": "The blank only adds HfO₂ to HfO₂, which should shift nothing, yet its vacuum step lies 0.41 ± 0.05 V from that of the stack with no layer, for an unknown cause. So the zero of these shifts is unsure by about that much, and those from the blank were mostly more negative than the measured ones.", "threshold_shift_of_all_cells_V": {"mean": -1.039, "standard_error": 0.156, "cells": 119, "mean_from_the_stack_with_no_layer": -0.634}, "r2SCAN": {"vacuum_step_hafnia_less_silica_eV": -2.205, "slab_gap_eV": 3.274, "highest_filled_state_shares": {"Si": 0.0, "O": 0.92, "Hf": 0.02, "P": 0.06}, "lowest_empty_state_shares": {"Si": 0.0, "O": 0.4, "Hf": 0.6, "P": 0.0}, "threshold_shift_V": 0.059, "largest_force_left_eV_per_angstrom": 1.257, "dopants": {"P": {"effective_coordination_number": 3.82, "oxygen_bond_angstrom": 1.535, "share_of_its_oxygens_on_Si": 0.05, "share_of_its_oxygens_on_Hf": 0.56}}, "Si_O_Si_bridges": 47, "oxygens_on_one_Si": 2, "O_O_bonds": 0}, "structure_from_the_learned_potentials": {"cell_angstrom": [10.5, 10.5, 32.0], "elements": "Si O O Si O O Si O O O O O O O O O O O Si Si O Si O O O O Si Si O O Si O O Si Si O Si O Si Si O O O O Si Si O O O O O O O Si Si O O O Si Si Si O O Si O O O Si O O O Si O Hf Hf O Hf O O O Hf O O Hf O O O O O O Hf Hf Hf O O O O Hf O Hf Hf O O Hf Hf O O Hf O Hf Hf O Hf O Hf O Hf O O O O O Hf O O Hf O O O Hf O O O O O O O O O O O Hf O Hf O P O O P O O P O O P O O O O O O P O P O O O O O O O O O P P P O P O O O P O P O O", "tags": "110110010111001001101111011001000100010100000111100100100011011010001010111222122112212221121211222211121221122221121111221122121121211221221112111111111111111111111111111111111111111111", "positions_angstrom": [[4.199, 9.771, 11.426], [3.402, 6.784, 9.636], [6.627, 9.704, 5.338], [9.734, 1.884, 11.922], [7.411, 6.604, 11.931], [6.718, 4.893, 7.532], [4.509, 2.993, 8.245], [5.906, 2.877, 9.046], [7.6, 8.615, 7.63], [0.543, 0.929, 12.061], [4.97, 5.808, 11.43], [7.213, 9.568, 10.108], [5.556, 5.339, 5.194], [1.045, 4.351, 5.855], [4.426, 9.914, 9.827], [8.348, 3.036, 8.195], [1.243, 9.675, 5.469], [7.222, 4.786, 10.122], [0.921, 6.312, 10.955], [0.204, 8.68, 6.245], [3.824, 8.251, 11.742], [8.532, 9.985, 10.973], [3.144, 0.403, 11.877], [0.882, 7.734, 10.131], [4.457, 6.346, 7.314], [8.437, 0.953, 11.616], [3.647, 6.734, 11.24], [7.862, 9.688, 6.415], [9.864, 2.401, 6.158], [0.933, 4.955, 10.057], [4.021, 10.445, 8.354], [7.293, 3.114, 5.747], [2.915, 6.08, 5.221], [0.83, 3.356, 9.822], [3.371, 5.82, 8.377], [4.822, 3.277, 6.665], [7.117, 3.914, 8.775], [9.721, 9.976, 9.882], [1.555, 5.878, 6.111], [6.423, 6.059, 10.766], [3.652, 4.265, 8.794], [3.831, 10.454, 5.234], [1.917, 5.953, 7.692], [3.85, 1.557, 8.444], [6.113, 4.17, 6.193], [1.828, 0.883, 11.077], [6.202, 7.186, 9.576], [10.072, 6.363, 11.86], [5.487, 10.02, 12.448], [1.891, 1.73, 6.087], [5.171, 9.845, 7.373], [1.985, 2.387, 10.462], [8.015, 0.734, 6.903], [0.844, 2.901, 6.592], [8.807, 7.278, 11.466], [9.223, 9.119, 5.737], [2.683, 10.059, 7.519], [0.941, 3.118, 8.205], [0.538, 9.159, 9.431], [7.393, 8.227, 9.181], [2.395, 0.167, 6.032], [2.257, 6.207, 11.866], [8.878, 8.797, 12.039], [8.362, 2.306, 6.724], [1.667, 10.244, 9.906], [4.749, 7.971, 5.315], [0.517, 7.113, 5.854], [4.431, 6.442, 5.7], [8.696, 7.427, 9.811], [0.293, 8.938, 7.852], [9.988, 2.896, 10.665], [5.069, 9.499, 5.774], [10.426, 7.382, 22.973], [6.01, 2.272, 22.617], [0.242, 2.877, 18.959], [3.76, 9.132, 24.986], [4.877, 7.383, 25.275], [6.242, 0.38, 26.747], [0.411, 7.315, 19.599], [3.758, 5.637, 24.986], [4.875, 0.382, 25.272], [10.254, 5.608, 21.095], [3.412, 3.596, 16.521], [7.541, 9.126, 26.376], [3.76, 2.134, 24.984], [0.786, 2.597, 20.887], [9.01, 5.629, 24.987], [6.286, 2.126, 24.789], [8.685, 0.376, 26.798], [5.627, 2.842, 15.524], [5.954, 1.609, 19.423], [2.292, 9.13, 26.38], [3.836, 4.353, 20.989], [3.436, 3.884, 26.799], [5.674, 6.673, 18.516], [5.271, 5.608, 21.066], [8.685, 3.875, 26.796], [4.875, 3.885, 25.272], [8.69, 7.378, 26.804], [7.537, 2.126, 26.373], [6.43, 8.94, 22.696], [10.056, 0.771, 23.018], [6.837, 2.94, 18.305], [2.289, 2.132, 26.375], [1.204, 5.666, 22.73], [0.993, 3.883, 26.748], [9.012, 9.126, 24.986], [1.826, 8.941, 22.712], [9.468, 0.961, 20.645], [10.129, 7.378, 25.278], [10.125, 3.878, 25.273], [1.04, 9.121, 24.795], [7.54, 5.627, 26.376], [2.28, 0.42, 22.84], [9.3, 7.62, 21.078], [3.441, 7.385, 26.806], [1.48, 2.226, 22.738], [7.24, 1.785, 21.151], [7.01, 10.473, 18.68], [5.518, 0.308, 23.084], [6.288, 9.124, 24.791], [6.248, 7.378, 26.749], [6.389, 5.645, 22.668], [4.823, 2.597, 20.978], [6.243, 3.881, 26.747], [2.289, 5.633, 26.378], [2.498, 7.116, 23.026], [1.036, 2.126, 24.791], [3.95, 4.331, 14.155], [7.006, 3.87, 16.627], [6.288, 5.628, 24.79], [5.612, 8.722, 20.873], [1.038, 5.626, 24.793], [10.378, 3.743, 23.117], [4.447, 1.863, 18.043], [3.436, 0.384, 26.797], [9.009, 2.125, 24.983], [7.538, 3.91, 22.537], [0.998, 7.377, 26.754], [0.994, 0.382, 26.748], [7.704, 7.188, 22.306], [9.023, 2.954, 21.512], [5.297, 7.395, 23.237], [10.126, 0.377, 25.273], [0.598, 3.095, 15.249], [9.763, 2.652, 14.878], [8.878, 9.942, 17.078], [2.874, 7.966, 14.944], [4.569, 3.997, 15.425], [5.414, 5.096, 16.177], [7.904, 6.665, 19.739], [10.062, 0.504, 16.69], [5.431, 8.016, 14.12], [0.846, 10.341, 16.617], [0.784, 5.88, 19.871], [7.722, 5.7, 17.425], [0.202, 9.391, 21.443], [5.035, 3.989, 23.178], [9.804, 1.609, 17.742], [9.435, 2.628, 13.332], [2.509, 3.954, 22.582], [9.626, 10.476, 21.751], [3.195, 6.522, 17.885], [4.362, 7.367, 17.92], [8.932, 9.062, 19.511], [2.009, 2.383, 18.14], [4.457, 0.241, 20.074], [3.651, 4.014, 19.018], [7.445, 8.169, 17.744], [0.683, 4.881, 18.748], [4.876, 8.038, 16.573], [7.204, 9.968, 14.303], [9.047, 3.596, 19.763], [3.402, 2.946, 17.93], [4.308, 9.273, 20.272], [4.233, 8.398, 15.148], [9.479, 1.108, 15.338], [7.253, 6.734, 18.388], [8.387, 9.608, 22.072], [4.632, 9.96, 14.915], [4.212, 8.662, 18.812], [8.103, 9.49, 18.34], [8.584, 3.435, 15.494], [5.867, 9.588, 13.905], [2.112, 5.698, 20.674], [3.086, 8.869, 21.066]]}, "structure_after_r2SCAN": {"cell_angstrom": [10.5, 10.5, 32.0], "elements": "Si O O Si O O Si O O O O O O O O O O O Si Si O Si O O O O Si Si O O Si O O Si Si O Si O Si Si O O O O Si Si O O O O O O O Si Si O O O Si Si Si O O Si O O O Si O O O Si O Hf Hf O Hf O O O Hf O O Hf O O O O O O Hf Hf Hf O O O O Hf O Hf Hf O O Hf Hf O O Hf O Hf Hf O Hf O Hf O Hf O O O O O Hf O O Hf O O O Hf O O O O O O O O O O O Hf O Hf O P O O P O O P O O P O O O O O O P O P O O O O O O O O O P P P O P O O O P O P O O", "tags": "110110010111001001101111011001000100010100000111100100100011011010001010111222122112212221121211222211121221122221121111221122121121211221221112111111111111111111111111111111111111111111", "positions_angstrom": [[4.248, 9.798, 11.375], [3.42, 6.791, 9.634], [6.627, 9.704, 5.338], [9.824, 1.938, 11.936], [7.431, 6.622, 11.931], [6.718, 4.893, 7.532], [4.509, 2.993, 8.245], [5.904, 2.883, 9.051], [7.6, 8.615, 7.63], [0.615, 0.96, 12.054], [4.992, 5.844, 11.446], [7.259, 9.656, 10.092], [5.556, 5.339, 5.194], [1.045, 4.351, 5.855], [4.465, 9.894, 9.791], [8.348, 3.036, 8.195], [1.243, 9.675, 5.469], [7.218, 4.816, 10.108], [0.926, 6.358, 10.94], [0.204, 8.68, 6.245], [3.886, 8.281, 11.719], [8.562, 10.053, 10.992], [3.19, 0.425, 11.829], [0.898, 7.781, 10.125], [4.457, 6.346, 7.314], [8.509, 1.01, 11.698], [3.658, 6.753, 11.238], [7.862, 9.688, 6.415], [9.864, 2.401, 6.158], [0.943, 4.993, 10.048], [4.021, 10.445, 8.354], [7.293, 3.114, 5.747], [2.915, 6.08, 5.221], [0.86, 3.393, 9.812], [3.371, 5.82, 8.377], [4.822, 3.277, 6.665], [7.117, 3.914, 8.775], [9.76, 10.034, 9.914], [1.555, 5.878, 6.111], [6.437, 6.093, 10.761], [3.652, 4.265, 8.794], [3.831, 10.454, 5.234], [1.917, 5.953, 7.692], [3.85, 1.557, 8.444], [6.113, 4.17, 6.193], [1.875, 0.926, 11.04], [6.217, 7.246, 9.6], [10.076, 6.41, 11.843], [5.563, 10.099, 12.337], [1.891, 1.73, 6.087], [5.171, 9.845, 7.373], [2.029, 2.435, 10.447], [8.015, 0.734, 6.903], [0.844, 2.901, 6.592], [8.81, 7.332, 11.48], [9.223, 9.119, 5.737], [2.683, 10.059, 7.519], [0.941, 3.118, 8.205], [0.553, 9.199, 9.422], [7.403, 8.287, 9.194], [2.395, 0.167, 6.032], [2.252, 6.276, 11.855], [8.849, 8.853, 12.067], [8.362, 2.306, 6.724], [1.696, 10.289, 9.872], [4.749, 7.971, 5.315], [0.517, 7.113, 5.854], [4.431, 6.442, 5.7], [8.707, 7.497, 9.83], [0.293, 8.938, 7.852], [10.026, 2.923, 10.662], [5.069, 9.499, 5.774], [10.202, 7.458, 22.515], [5.872, 2.438, 22.135], [0.094, 3.054, 18.314], [3.603, 9.283, 24.528], [4.721, 7.534, 24.817], [6.086, 0.532, 26.29], [0.259, 7.469, 19.176], [3.602, 5.788, 24.529], [4.718, 0.533, 24.815], [10.064, 5.69, 20.594], [3.1, 3.651, 16.135], [7.384, 9.277, 25.918], [3.603, 2.286, 24.527], [0.533, 2.822, 20.348], [8.854, 5.78, 24.529], [6.13, 2.278, 24.331], [8.528, 0.527, 26.34], [5.302, 2.947, 15.084], [5.811, 1.764, 18.952], [2.136, 9.282, 25.922], [3.661, 4.46, 20.559], [3.279, 4.035, 26.341], [5.434, 6.712, 18.17], [5.048, 5.761, 20.633], [8.528, 4.026, 26.339], [4.718, 4.036, 24.815], [8.533, 7.529, 26.346], [7.381, 2.277, 25.916], [6.257, 9.109, 22.252], [9.96, 0.867, 22.652], [6.545, 3.25, 17.916], [2.133, 2.284, 25.917], [1.013, 5.791, 22.265], [0.837, 4.034, 26.291], [8.855, 9.277, 24.528], [1.652, 9.118, 22.26], [9.275, 1.098, 20.314], [9.972, 7.529, 24.82], [9.968, 4.029, 24.816], [0.884, 9.272, 24.338], [7.384, 5.778, 25.918], [2.128, 0.59, 22.376], [9.123, 7.692, 20.643], [3.285, 7.536, 26.348], [1.224, 2.347, 22.222], [7.076, 1.96, 20.64], [6.918, 10.694, 18.147], [5.359, 0.47, 22.622], [6.132, 9.275, 24.334], [6.091, 7.529, 26.291], [6.2, 5.799, 22.204], [4.681, 2.737, 20.519], [6.087, 4.032, 26.289], [2.133, 5.784, 25.921], [2.284, 7.279, 22.564], [0.88, 2.277, 24.333], [3.491, 4.238, 13.712], [6.62, 4.036, 16.178], [6.131, 5.779, 24.333], [5.453, 8.909, 20.425], [0.881, 5.778, 24.335], [10.193, 3.896, 22.652], [4.327, 1.964, 17.531], [3.279, 0.535, 26.34], [8.853, 2.276, 24.525], [7.369, 4.093, 21.991], [0.842, 7.528, 26.296], [0.838, 0.534, 26.291], [7.504, 7.331, 21.808], [8.85, 3.175, 20.881], [5.123, 7.552, 22.785], [9.969, 0.528, 24.816], [0.105, 3.284, 15.792], [9.538, 2.694, 14.903], [8.852, 9.766, 16.729], [3.13, 7.361, 14.366], [4.188, 4.041, 14.968], [4.998, 5.226, 15.629], [7.738, 6.678, 19.247], [10.0, 0.37, 16.42], [5.696, 8.158, 14.023], [0.799, 10.266, 16.188], [0.637, 6.027, 19.4], [7.408, 5.88, 16.868], [-0.029, 9.501, 21.042], [4.867, 4.134, 22.72], [9.739, 1.34, 17.586], [9.734, 2.775, 13.331], [2.313, 4.063, 22.125], [9.43, 10.61, 21.402], [2.944, 6.618, 17.605], [4.129, 7.438, 17.601], [8.604, 9.166, 19.209], [1.905, 2.327, 17.846], [4.296, 0.404, 19.58], [3.47, 4.088, 18.595], [7.115, 8.309, 17.418], [0.574, 5.072, 18.242], [4.664, 8.08, 16.275], [6.782, 10.507, 14.521], [8.852, 3.682, 19.082], [3.228, 2.994, 17.534], [4.14, 9.449, 19.839], [4.246, 8.184, 14.754], [9.367, 1.108, 15.133], [7.005, 6.82, 17.952], [8.183, 9.808, 21.78], [4.219, 9.792, 14.511], [4.007, 8.765, 18.426], [7.9, 9.578, 17.945], [8.179, 3.345, 15.159], [5.723, 9.802, 13.859], [1.94, 5.824, 20.233], [2.93, 9.062, 20.656]]}, "run_times": ["melt and quench of 2 cells with the learned potential PET-MAD, 64 runs (186 atoms): 3,452 to 8,199 s each on 4 vCPUs (AMD EPYC, Intel Xeon).", "r²SCAN relaxation, 126 runs (186 atoms): 158 to 898 s each on 16 vCPUs (AMD EPYC, Intel Xeon).", "HSE06 single point, 4 runs (186 atoms): 742 to 1,096 s each on 16 vCPUs (AMD EPYC)."]}